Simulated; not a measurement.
{"material": "perovskite SrZrO₃ with 2 Nb for Zr and 1 Sr vacancy in 8 formula units, in the lowest arrangement found, stress-free", "wanted": "its permittivity, soft modes and gap, as a capacitor's dielectric", "series": ["perovskite SrMO₃ with 2 Nb for M and 1 Sr vacancy in 8 formula units, in the lowest arrangement found, stress-free: M changes", "perovskite AZrO₃ with 2 Nb for Zr and 1 A vacancy in 8 formula units, in the lowest arrangement found, stress-free: A changes", "perovskite SrZrO₃ with 2 M for Zr and 1 Sr vacancy in 8 formula units, in the lowest arrangement found, stress-free: M changes"], "method": "Plane-wave PAW DFT in VASP 6.6.1 (a patched build, r10), at 0 K and without spin, in a neutral periodic cell, Sr₇Zr₆Nb₂O₂₄. It has a cutoff of 600 eV, mostly the GW potentials, a correction for Pulay stress, and 8 k-points, moved a quarter of a step off Γ. The learned potential PET-MAD relaxed all 3 distinct arrangements of the added and missing atoms. It then searched for distortions from 40 shaken starts, and PBEsol relaxed its lowest 3 minima and went on from the lowest. Each functional relaxed the atoms and the lattice itself, and went on downhill wherever a vibration at Γ was unstable, alone or with a strain, whose stiffness was taken from the learned potential. So only distortions with this cell's period were tried. Force constants are by central differences: along all 114 directions in PBEsol, and along the soft and polar ones (22 in r²SCAN+rVV10 and 20 in the LDA) in the others, with PBEsol's between the rest. Optical permittivities and Born charges are by perturbation theory, which VASP doesn't have for meta-GGAs. So each permittivity that is labelled r²SCAN+rVV10 has that functional's structure and forces, but PBEsol's optical part and Born charges on that structure. For fields of 1 MV/cm, the atoms are relaxed at fixed strain under the field's forces on their zero-field Born charges, with the symmetry that the field leaves. Gaps are on a finer mesh through Γ. A hybrid's is for the r²SCAN+rVV10 structure, as PBEsol's gap there plus the hybrid's change from it on a coarse mesh. The dielectric-dependent hybrid is PBE0 with its share of exact exchange set to 1 over PBEsol's mean optical permittivity there.", "definitions": "Permittivities are relative and at fixed strain, for one domain with classical ions at 0 K, and have no part from moving walls, hopping defects or carriers. a, b and c are the conventional axes of the ideal perovskite structure, as this cell deforms them. Where it shears them, values along a, b and c are along the three perpendicular directions that lie nearest to them. A mean is a third of the trace. A numerical range is for every force constant being 0.1 eV/Å² stiffer or softer, and a permittivity is given as over a value where a direction that carries a dipole is too flat to resolve. The permittivity between two fields is the change in electric displacement over the change in field, each applied to the relaxed cell. An axis's soft mode is the lowest transverse vibration that gives at least a tenth of the ions' permittivity along it, or else the one that gives most. Where several give about a tenth, a slight change in the forces can change which that is. A negative frequency is an imaginary one. A polar distortion is one that allows a polarisation which the ions on their ideal sites wouldn't, and may be only a dopant's off-centring. Shifts are from the nearest ideal sites, less the anions' mean shift. Their polarisation has no part from the electrons, and includes that of the atoms that move around a dopant or vacancy, which isn't ferroelectricity. Space groups hold within 0.012 Å, and coordinations are Hoppe's effective ones. A cell's framework is the bonds of the cations on Zr's sites, up to 1.3 times each one's mean length. The cell counts as its phase while it keeps most of the ideal framework's bonds, gains few others, and keeps roughly its shape, so it may be tilted, distorted, or rebuilt around a dopant.", "known_errors": ["Against measurements, where the first method is judged by marks that were set beforehand. In these checks alone, a cell with any polar distortion counts as having a 1/ε of 0, since none of the measured crystals is ferroelectric.", "1/ε of zirconates, hafnates, scandates and like perovskites at room temperature, in r²SCAN+rVV10, PBEsol and the LDA: 22 values are off by a mean 10%, 13% and 11%, or with signs −2.5%, −8% and −2.3% (mark 20%). That passes.", "1/ε between undoped oxides or their axes, in r²SCAN+rVV10, PBEsol and the LDA: 20 changes are off by 23%, 24% and 26% of their mean size (mark 50%); the sign is right in 20, 20 and 20 of 20 (mark 80%). That passes. Scored again afterwards, with each polar cell's own permittivity: 20 changes are off by 24%, 26% and 26% of their mean size; the sign is right in 20, 19 and 20 of 20.", "1/ε with doping or alloying, in rutile, perovskites and MgO, where Al in rutile has only a sign, in r²SCAN+rVV10, PBEsol and the LDA: 7 changes are off by 132%, 122% and 136% of their mean size (mark 50%); the sign is right in 8, 5 and 7 of 10 (mark 80%). That misses. Scored again afterwards, with each polar cell's own permittivity: 7 changes are off by 62%, 72% and 63% of their mean size; the sign is right in 8, 6 and 7 of 10.", "The permittivity in a field has no check against measurements for such oxides.", "Undoped oxides' soft modes at room temperature, in r²SCAN+rVV10, PBEsol and the LDA: 11 values are off by a mean 17%, 27% and 15%, or with signs −14%, −27% and −9% (mark 15%). That misses.", "Undoped oxides' lattice constants at room temperature, in r²SCAN+rVV10, PBEsol and the LDA: 12 values are off by a mean 0.2%, 0.3% and 1.2%, or with signs −0.2%, −0.3% and −1.2% (mark 0.5%). That passes.", "Undoped oxides' optical permittivity, which for the first method is PBEsol's on its structure, in r²SCAN+rVV10, PBEsol and the LDA: 7 values are off by a mean 15%, 16% and 15%, or with signs 15%, 16% and 15% (mark 10%). That misses.", "Undoped oxides' gaps, mostly optical ones, in HSE06, the dielectric-dependent hybrid, r²SCAN+rVV10, PBEsol and the LDA: 18 values are off by a mean 8%, 6%, 29%, 42% and 40%, or with signs −2.6%, 3.0%, −29%, −42% and −40% (mark 10%); 11 changes are off by 38%, 20%, 38%, 48% and 43% of their mean size (mark 50%); the sign is right in 10, 11, 10, 9 and 10 of 11 (mark 80%). That passes.", "A ferroelectric cell's permittivity is that of one frozen domain. So a dopant or strain that makes it more polar can lower it here, and yet raise it at room temperature, by bringing the Curie point nearer. No such permittivity has a check against measurements.", "A finer k-mesh moved a soft mode's force constant by up to 0.1 eV/Å² in rutile, anatase and SrTiO₃, which is about 3% of a permittivity of 100, and 30% of one of 1,000. Equivalent axes can differ by as much. Four cases were repeated whole on finer meshes, which moved their gaps by under 1%.", "In the first 63 repeats in Quantum ESPRESSO, with other potentials, PBEsol's 1/ε differed by a median 3%. Soft crystals differed more: KTaO₃'s permittivity was about 330 here and 2,500 there, and BaO's 109 and 75.", "A doped cell is one arrangement, and not an average over them. So the arrangement, and the cell's shape, can decide the sign of a change, and of a trend with the share.", "The learned potential slightly favours polar forms. Of the first 135 cells that were searched again from another seed, two ended lower, by 1 and 4 meV per formula unit. "], "doubts": ["Some of these results are doubtful; see the notes after them."], "static_permittivity_along_a_b_c": {"r²SCAN+rVV10": [54.7, 54.7, 51.6]}, "mean_static_permittivity": {"r²SCAN+rVV10": 53.6}, "principal_static_permittivities": {"r²SCAN+rVV10": [45.7, 54.7, 60.6]}, "its_share_of_the_ions'_permittivity": {"r²SCAN+rVV10": [0.13, 0.17, 0.12]}, "gap_eV": {"r²SCAN+rVV10": 3.56, "HSE06": 4.6, "dielectric-dependent hybrid": 4.95}, "dielectric-dependent_hybrid's_share_of_exact_exchange": 0.205, "space_group": {"r²SCAN+rVV10": "P1, with a polar distortion", "PBEsol": "P1, with a polar distortion", "LDA": "P1, with a polar distortion"}, "a_b_c_A": {"r²SCAN+rVV10": [4.064, 4.058, 4.078]}, "angles_deg": {"r²SCAN+rVV10": [89.8, 90.1, 90.2]}, "volume_per_formula_unit_A3": {"r²SCAN+rVV10": 67.25}, "mean_polar_shift_of_Zr_along_a_b_c_A": {"r²SCAN+rVV10": [-0.009, 0.005, -0.027]}, "polarisation_of_the_ions'_shifts_by_formal_charges_uC_per_cm2": {"r²SCAN+rVV10": 4.7}, "mean_angle_at_the_anions_that_join_octahedra_deg": {"r²SCAN+rVV10": 159.3}, "what_explains_them_in_r²SCAN+rVV10": {"by_element": {"Sr": {"mean_bond_A": 2.696, "shortest_bond_A": 2.5, "coordination": 8.7, "largest_shift_A": 0.18}, "Zr": {"mean_bond_A": 2.089, "shortest_bond_A": 2.036, "coordination": 5.9, "largest_shift_A": 0.08}, "Nb": {"mean_bond_A": 1.995, "shortest_bond_A": 1.944, "coordination": 6.0, "largest_shift_A": 0.04}, "O": {"largest_shift_A": 0.5}}, "framework's_bonds": {"ideal": 48, "lost": 0, "new": 0}, "valence_edge": {"over_the_mean_potential_at_the_oxygen_cores_eV": 121.76, "elements'_shares": {"O": 0.97}}, "conduction_edge": {"over_the_mean_potential_at_the_oxygen_cores_eV": 125.32, "elements'_shares": {"Nb": 0.52, "Zr": 0.33, "O": 0.1, "Sr": 0.06}}}, "changes": {"from": "perovskite SrZrO₃, stress-free", "1000 over the mean static permittivity": {"r²SCAN+rVV10": -10.5, "methods_agree_on_the_sign": "yes"}, "the permittivity between fields of ±1 MV/cm along the most polarisable axis": {"r²SCAN+rVV10": 18.2, "methods_agree_on_the_sign": "yes"}, "the gap, in eV": {"r²SCAN+rVV10": -0.74, "HSE06": -0.75, "dielectric-dependent hybrid": -0.82, "methods_agree_on_the_sign": "yes"}}, "r²SCAN+rVV10_structure": {"cell_A": [[8.128, -0.014, -0.008], [-0.014, 8.116, 0.017], [-0.008, 0.017, 8.156]], "fractional_positions": {"Sr": "0.0148 0.0006 0.5091; 0.9909 0.4997 0.9827; 0.9882 0.5003 0.4884; 0.5154 0.9976 0.0097; 0.5009 0.0015 0.5085; 0.4944 0.5026 0.9930; 0.4886 0.5006 0.4833", "Zr": "0.2444 0.2476 0.2461; 0.2483 0.2478 0.7544; 0.2458 0.7525 0.2430; 0.7508 0.2469 0.7487; 0.7538 0.7543 0.2488; 0.7526 0.7526 0.7488", "Nb": "0.2505 0.7519 0.7498; 0.7515 0.2502 0.2467", "O": "0.2329 0.3012 0.0012; 0.9912 0.2261 0.2914; 0.2988 0.0006 0.2303; 0.2777 0.2211 0.5019; 0.9999 0.2895 0.7210; 0.2211 0.9898 0.7645; 0.2320 0.7081 0.9917; 0.0007 0.7734 0.2996; 0.2242 0.5002 0.2901; 0.2773 0.7769 0.5090; 0.0081 0.7123 0.7219; 0.2900 0.5073 0.7230; 0.7651 0.2291 0.0098; 0.5082 0.2869 0.2278; 0.7107 0.0090 0.2776; 0.7196 0.2846 0.4924; 0.4999 0.2101 0.7813; 0.7698 0.9995 0.6939; 0.7597 0.7688 0.9996; 0.4995 0.7121 0.2280; 0.7911 0.4929 0.2240; 0.7171 0.7109 0.4996; 0.4925 0.7844 0.7773; 0.7219 0.4985 0.7820"}}, "notes_on_the_results": {"doubts": ["In r²SCAN+rVV10, PBEsol and the LDA the cell is polar, so its permittivity may be a frozen ferroelectric's, and far from that at room temperature."]}, "run_times": ["a search with the learned potential PET-MAD (39 atoms): 298 s on 16 vCPUs (AMD EPYC).", "PBEsol relaxation in VASP, 4 runs (39 atoms): 226 to 419 s each on 32 vCPUs (AMD EPYC, Intel Xeon).", "PBEsol forces on displaced atoms in VASP, 13 runs (39 atoms): 1,226 to 2,153 s each on 32 vCPUs (AMD EPYC, Intel Xeon).", "r²SCAN+rVV10 relaxation in VASP (39 atoms): 1,260 s on 32 vCPUs (AMD EPYC).", "PBEsol permittivity and Born charges by perturbation theory in VASP, 2 runs (39 atoms): 1,179 to 1,688 s each on 32 vCPUs (AMD EPYC).", "r²SCAN+rVV10 forces on displaced atoms in VASP, 9 runs (39 atoms): 813 to 1,217 s each on 32 vCPUs (AMD EPYC, Intel Xeon).", "r²SCAN+rVV10 relaxation under constant forces in VASP, 3 runs (39 atoms): 866 to 1,573 s each on 32 vCPUs (AMD EPYC, Intel Xeon).", "r²SCAN+rVV10 levels on a fine mesh in VASP (39 atoms): 703 s on 32 vCPUs (Intel Xeon).", "PBEsol relaxation under constant forces in VASP, 2 runs (39 atoms): 475 to 478 s each on 32 vCPUs (AMD EPYC).", "PBEsol levels on a fine mesh in VASP, 2 runs (39 atoms): 602 to 643 s each on 32 vCPUs (AMD EPYC).", "LDA relaxation in VASP (39 atoms): 826 s on 32 vCPUs (AMD EPYC).", "LDA forces on displaced atoms in VASP, 3 runs (39 atoms): 558 to 1,994 s each on 32 vCPUs (AMD EPYC, Intel Xeon).", "LDA permittivity and Born charges by perturbation theory in VASP (39 atoms): 1,359 s on 32 vCPUs (AMD EPYC).", "LDA relaxation under constant forces in VASP, 2 runs (39 atoms): 231 to 430 s each on 32 vCPUs (AMD EPYC, Intel Xeon).", "LDA levels on a fine mesh in VASP (39 atoms): 784 s on 32 vCPUs (AMD EPYC).", "HSE06 single point in VASP (39 atoms): 813 s on 32 vCPUs (Intel Xeon).", "dielectric-dependent hybrid single point in VASP (39 atoms): 841 s on 32 vCPUs (AMD EPYC)."]}